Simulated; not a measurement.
{"pair": "I–Au", "atomic_numbers": [53, 79], "series": ["Short-range repulsion between I and another atom", "Short-range repulsion between Au and another atom"], "about": "The energy of two neutral atoms as they're pushed together, over that of the separate atoms in the same method. It sets how an ion scatters and slows in plasma etching, sputtering and implantation. Each value is that of the lowest electronic state found with the nuclei at rest. A real collision can be too fast to stay in that state, and can eject electrons, and in a solid the neighbours change the last few eV.", "method": "All-electron calculations in PySCF, spin-unrestricted, with scalar relativity (spin-free X2C), Gaussian nuclei, density fitting and no spin–orbit coupling. The basis is Dyall's uncontracted all-electron triple-zeta one, to which we added even-tempered diffuse functions, and d and f functions in its gaps. It has no counterpoise correction. Of the functionals, r²SCAN is the main one, and only ωB97M-V has a term for dispersion.", "search": "At each distance r²SCAN searched the spins and the numbers of filled σ, π, δ and φ orbitals, in the like double-zeta basis, with real orbitals and the symmetry C2v. It moved one electron at a time, tried the neighbouring distances' configurations and orbitals, and tried opposite spins on the two atoms. The other methods ranked up to twelve of its configurations within 2 eV of its lowest, in that basis. Its own lowest few and each of theirs were then run in the triple-zeta basis, where each method gives its lowest. They all start from r²SCAN's orbitals, so they can miss a state that it puts higher or lacks, as where Hartree–Fock would part the two spins further, or slide into another of the same symmetry. No solution's stability was tested, so one may be a saddle point, and too high. For each free atom, up to eight within 2 eV were run in every method. A d-block atom was also run from every high-spin filling of its s and d orbitals, and of their hybrids. Under about 100 eV, Hartree–Fock then made a like search of its own for the pair, and gives the lower of its two results. MP2 and CCSD(T) weren't run on that search's states.", "correlated_methods": "CCSD(T) is unrestricted MP2 in the triple-zeta basis, plus the difference between CCSD(T) and MP2 in the double-zeta one, without its highest empty orbitals. For the pair it's the lowest over the configurations that are lowest in r²SCAN, ωB97M-V or MP2. A run with an amplitude over 0.6 has broken down, and isn't counted, for the pair or for an atom. CCSD(T) also needs the same Hartree–Fock determinant in both bases. So under 100 eV it isn't given where a jump in the difference between their MP2 correlation energies suggests otherwise, as at about 0.2% of points. MP2 and CCSD(T) correlate the outer 18 of the 132 electrons, and are given only at distances where a gap still lies between those and the rest. In MP2 tests of four heavy pairs that freeze shallow shells, that raised the repulsion by up to 4% at 20 to 110 eV, and by up to 16% at a few eV.", "formulas": "ZBL, Kr–C and Molière aren't calculations of this pair. They're the general screened Coulomb formulas that simulators of sputtering and implantation use, with the last two on Firsov's screening length, as in SDTrimSP's manual (Mutzke et al., report IPP 2019-02).", "numerical_checks": "A sample of 89 pairs was searched again, about twice as widely. Atoms with open d shells are the hardest to search, and there is one such atom in 39 of those pairs, and two in 14. Of the sample's 1845 distances, the second search was over 0.05 eV lower at 5 (at worst by 0.08 eV, for Mg–La at 2.2 Å, or 4% of its energy of 2.11 eV), and the first at 4 (at worst by 0.12 eV, for Br–Zr at 2 Å, or 7.1% of its energy of -1.67 eV). At 24 test geometries of 12 pairs, a much finer grid, exact integrals on the same density, and dropping fewer nearly dependent functions each moved r²SCAN's repulsion by at most 0.004 eV, and at most 0.7%.", "lab_check": "This sort of pair hasn't been checked against measurements, which we have only for pairs of noble gases. Pairs of noble gases missed our check against 26 curves of 14 pairs, which were fitted to the scattering of fast beams between 1954 and 1974, and mostly come from one review (Leonas, Sov. Phys. Usp. 15, 266 (1973)). At the middles of those curves, from 0.4 to 78 eV, r²SCAN's closest approach is off by a mean 5.4% (the mark was 5%, the signed mean is +3.7% and the worst 13%), CCSD(T)'s by 5.4% and the ZBL formula's by 9.7%. In its changes between pairs, of a mean 0.61 Å, r²SCAN is off by 21% (the mark was a third), with the right sign in 219 of the 222 over 0.1 Å.", "free_atoms_in_r²SCAN": {"I": {"spin": 1, "highest_filled_level_eV": -7.0}, "Au": {"spin": 1, "highest_filled_level_eV": -6.33}}, "energies_eV": [{"distance_Å": 0.4, "r²SCAN": 8907.3, "LDA": 8884.9, "PBE0": 8901.8, "ωB97M-V": 8906.8, "Hartree–Fock": 8917.4, "ZBL": 9879.4, "Kr–C": 8519.4, "Molière": 10375.0}, {"distance_Å": 0.45, "r²SCAN": 6226.3, "LDA": 6207.6, "PBE0": 6222.5, "ωB97M-V": 6226.8, "Hartree–Fock": 6237.1, "MP2": 6234.4, "CCSD(T)": 6234.9, "ZBL": 6948.7, "Kr–C": 5911.0, "Molière": 7475.6}, {"distance_Å": 0.5, "r²SCAN": 4509.8, "LDA": 4493.7, "PBE0": 4507.3, "ωB97M-V": 4511.1, "Hartree–Fock": 4522.6, "MP2": 4519.4, "CCSD(T)": 4519.9, "ZBL": 5000.0, "Kr–C": 4195.0, "Molière": 5466.9}, {"distance_Å": 0.6, "r²SCAN": 2529.8, "LDA": 2516.4, "PBE0": 2528.5, "ωB97M-V": 2531.9, "Hartree–Fock": 2545.6, "MP2": 2541.1, "CCSD(T)": 2541.7, "ZBL": 2729.2, "Kr–C": 2228.6, "Molière": 3017.9}, {"distance_Å": 0.7, "r²SCAN": 1465.3, "LDA": 1454.7, "PBE0": 1464.9, "ωB97M-V": 1467.7, "Hartree–Fock": 1480.7, "MP2": 1473.4, "CCSD(T)": 1475.3, "ZBL": 1570.7, "Kr–C": 1248.4, "Molière": 1716.5}, {"distance_Å": 0.8, "r²SCAN": 879.9, "LDA": 871.9, "PBE0": 879.9, "ωB97M-V": 881.9, "Hartree–Fock": 891.3, "MP2": 886.7, "CCSD(T)": 888.0, "ZBL": 940.5, "Kr–C": 725.9, "Molière": 997.1}, {"distance_Å": 0.9, "r²SCAN": 549.8, "LDA": 543.2, "PBE0": 549.7, "ωB97M-V": 551.5, "Hartree–Fock": 558.8, "MP2": 555.3, "CCSD(T)": 556.3, "ZBL": 581.4, "Kr–C": 433.5, "Molière": 588.5}, {"distance_Å": 1.0, "r²SCAN": 347.9, "LDA": 342.3, "PBE0": 347.9, "ωB97M-V": 349.3, "Hartree–Fock": 356.7, "MP2": 351.7, "CCSD(T)": 353.0, "ZBL": 369.3, "Kr–C": 263.9, "Molière": 351.7}, {"distance_Å": 1.1, "r²SCAN": 220.5, "LDA": 216.1, "PBE0": 220.5, "ωB97M-V": 221.6, "Hartree–Fock": 227.0, "MP2": 223.1, "CCSD(T)": 224.1, "ZBL": 240.2, "Kr–C": 163.0, "Molière": 212.3}, {"distance_Å": 1.2, "r²SCAN": 140.1, "LDA": 136.7, "PBE0": 140.2, "ωB97M-V": 141.0, "Hartree–Fock": 145.1, "MP2": 141.6, "CCSD(T)": 142.6, "ZBL": 159.6, "Kr–C": 101.8, "Molière": 129.2}, {"distance_Å": 1.3, "r²SCAN": 89.19, "LDA": 86.43, "PBE0": 89.33, "ωB97M-V": 89.98, "Hartree–Fock": 93.26, "MP2": 90.02, "CCSD(T)": 90.9, "ZBL": 108.1, "Kr–C": 64.14, "Molière": 79.21}, {"distance_Å": 1.4, "r²SCAN": 56.67, "LDA": 54.38, "PBE0": 56.85, "ωB97M-V": 57.39, "Hartree–Fock": 60.16, "MP2": 57.06, "CCSD(T)": 57.89, "ZBL": 74.52, "Kr–C": 40.68, "Molière": 48.84}, {"distance_Å": 1.5, "r²SCAN": 35.65, "LDA": 33.7, "PBE0": 35.85, "ωB97M-V": 36.3, "Hartree–Fock": 38.76, "MP2": 35.79, "CCSD(T)": 36.56, "ZBL": 52.19, "Kr–C": 25.96, "Molière": 30.27}, {"distance_Å": 1.6, "r²SCAN": 21.91, "LDA": 20.23, "PBE0": 22.13, "ωB97M-V": 22.52, "Hartree–Fock": 24.75, "MP2": 21.93, "CCSD(T)": 22.63, "ZBL": 37.07, "Kr–C": 16.64, "Molière": 18.84}, {"distance_Å": 1.8, "r²SCAN": 6.929, "LDA": 5.642, "PBE0": 7.165, "ωB97M-V": 7.441, "Hartree–Fock": 9.346, "MP2": 6.891, "CCSD(T)": 7.44, "ZBL": 19.38, "Kr–C": 6.922, "Molière": 7.385}, {"distance_Å": 2.0, "r²SCAN": 0.55, "LDA": -0.468, "PBE0": 0.77, "ωB97M-V": 0.957, "Hartree–Fock": 2.582, "MP2": 0.546, "CCSD(T)": 0.934, "ZBL": 10.53, "Kr–C": 2.916, "Molière": 2.931}, {"distance_Å": 2.2, "r²SCAN": -1.942, "LDA": -2.771, "PBE0": -1.752, "ωB97M-V": -1.635, "Hartree–Fock": -0.257, "MP2": -1.889, "CCSD(T)": -1.65, "ZBL": 5.882, "Kr–C": 1.241, "Molière": 1.175}, {"distance_Å": 2.4, "r²SCAN": -2.673, "LDA": -3.372, "PBE0": -2.518, "ωB97M-V": -2.448, "Hartree–Fock": -1.279, "MP2": -2.558, "CCSD(T)": -2.445, "ZBL": 3.357, "Kr–C": 0.533, "Molière": 0.475}], "closest_approach": {"about": "The turning point of a head-on collision with that energy in the centre-of-mass frame, by interpolating each method's energies.", "values": [{"energy_eV": 1, "distance_Å": {"r²SCAN": 1.977, "LDA": 1.931, "PBE0": 1.988, "ωB97M-V": 1.998, "Hartree–Fock": 2.087, "MP2": 1.977, "CCSD(T)": 1.997, "ZBL": 2.85, "Kr–C": 2.251, "Molière": 2.235}, "formulas'_errors_in_%_of_r²SCAN's_distance": {"ZBL": 44.1, "Kr–C": 13.8, "Molière": 13.1}, "of_the_methods_but_Hartree–Fock": {"spread_in_%_of_r²SCAN's_distance": 3.4, "against_ZBL": "all stop the atoms closer together"}}, {"energy_eV": 3, "distance_Å": {"r²SCAN": 1.9, "LDA": 1.866, "PBE0": 1.908, "ωB97M-V": 1.915, "Hartree–Fock": 1.981, "MP2": 1.9, "CCSD(T)": 1.915, "ZBL": 2.441, "Kr–C": 1.993, "Molière": 1.995}, "formulas'_errors_in_%_of_r²SCAN's_distance": {"ZBL": 28.4, "Kr–C": 4.9, "Molière": 5.0}, "of_the_methods_but_Hartree–Fock": {"spread_in_%_of_r²SCAN's_distance": 2.6, "against_ZBL": "all stop the atoms closer together"}}, {"energy_eV": 10, "distance_Å": {"r²SCAN": 1.742, "LDA": 1.72, "PBE0": 1.746, "ωB97M-V": 1.752, "Hartree–Fock": 1.787, "MP2": 1.742, "CCSD(T)": 1.752, "ZBL": 2.017, "Kr–C": 1.716, "Molière": 1.735}, "formulas'_errors_in_%_of_r²SCAN's_distance": {"ZBL": 15.8, "Kr–C": -1.5, "Molière": -0.4}, "of_the_methods_but_Hartree–Fock": {"spread_in_%_of_r²SCAN's_distance": 1.8, "against_ZBL": "all stop the atoms closer together"}}, {"energy_eV": 30, "distance_Å": {"r²SCAN": 1.536, "LDA": 1.524, "PBE0": 1.538, "ωB97M-V": 1.541, "Hartree–Fock": 1.558, "MP2": 1.537, "CCSD(T)": 1.542, "ZBL": 1.664, "Kr–C": 1.468, "Molière": 1.502}, "formulas'_errors_in_%_of_r²SCAN's_distance": {"ZBL": 8.3, "Kr–C": -4.5, "Molière": -2.2}, "of_the_methods_but_Hartree–Fock": {"spread_in_%_of_r²SCAN's_distance": 1.2, "against_ZBL": "all stop the atoms closer together"}}, {"energy_eV": 100, "distance_Å": {"r²SCAN": 1.275, "LDA": 1.268, "PBE0": 1.275, "ωB97M-V": 1.276, "Hartree–Fock": 1.284, "MP2": 1.277, "CCSD(T)": 1.279, "ZBL": 1.321, "Kr–C": 1.204, "Molière": 1.252}, "formulas'_errors_in_%_of_r²SCAN's_distance": {"ZBL": 3.6, "Kr–C": -5.6, "Molière": -1.8}, "of_the_methods_but_Hartree–Fock": {"spread_in_%_of_r²SCAN's_distance": 0.8, "against_ZBL": "all stop the atoms closer together"}}, {"energy_eV": 300, "distance_Å": {"r²SCAN": 1.032, "LDA": 1.029, "PBE0": 1.032, "ωB97M-V": 1.033, "Hartree–Fock": 1.038, "MP2": 1.035, "CCSD(T)": 1.036, "ZBL": 1.048, "Kr–C": 0.974, "Molière": 1.031}, "formulas'_errors_in_%_of_r²SCAN's_distance": {"ZBL": 1.5, "Kr–C": -5.7, "Molière": -0.1}, "of_the_methods_but_Hartree–Fock": {"spread_in_%_of_r²SCAN's_distance": 0.7, "against_ZBL": "all stop the atoms closer together"}}, {"energy_eV": 1000, "distance_Å": {"r²SCAN": 0.774, "LDA": 0.772, "PBE0": 0.774, "ωB97M-V": 0.775, "Hartree–Fock": 0.777, "MP2": 0.776, "CCSD(T)": 0.776, "ZBL": 0.788, "Kr–C": 0.74, "Molière": 0.799}, "formulas'_errors_in_%_of_r²SCAN's_distance": {"ZBL": 1.7, "Kr–C": -4.4, "Molière": 3.3}, "of_the_methods_but_Hartree–Fock": {"spread_in_%_of_r²SCAN's_distance": 0.4, "against_ZBL": "all stop the atoms closer together"}}, {"energy_eV": 3000, "distance_Å": {"r²SCAN": 0.57, "LDA": 0.569, "PBE0": 0.569, "ωB97M-V": 0.57, "Hartree–Fock": 0.57, "MP2": 0.57, "CCSD(T)": 0.57, "ZBL": 0.584, "Kr–C": 0.552, "Molière": 0.601}, "formulas'_errors_in_%_of_r²SCAN's_distance": {"ZBL": 2.5, "Kr–C": -3.1, "Molière": 5.5}, "of_the_methods_but_Hartree–Fock": {"spread_in_%_of_r²SCAN's_distance": 0.3, "against_ZBL": "all stop the atoms closer together"}}]}, "momentum_transfer_cross_section": {"about": "The classical scattering integral of 1 − cos θ over the impact area, at that energy in the centre-of-mass frame, by our own quadrature. A calculated curve counts only where it's positive, so the pair's attraction is left out. The nuclear stopping is the energy that the moving atom loses to one at rest, integrated over the impact area, and so is that area times half its loss in a head-on collision. It's for the elements' mean masses, and leaves out electronic stopping.", "values": [{"energy_eV": 100, "area_Å²": {"r²SCAN": 5.78, "LDA": 5.71, "PBE0": 5.78, "ωB97M-V": 5.79, "Hartree–Fock": 5.86, "MP2": 5.79, "CCSD(T)": 5.81, "ZBL": 6.27, "Kr–C": 5.12, "Molière": 5.47}, "formulas'_errors_in_%_of_r²SCAN's_area": {"ZBL": 8.6, "Kr–C": -11.4, "Molière": -5.2}, "nuclear_stopping": {"I on Au": {"energy_in_the_laboratory_eV": 164, "eV_Å²": {"r²SCAN": 453.0, "ZBL": 492.0}}, "Au on I": {"energy_in_the_laboratory_eV": 255, "eV_Å²": {"r²SCAN": 702.0, "ZBL": 763.0}}}}, {"energy_eV": 300, "area_Å²": {"r²SCAN": 3.88, "LDA": 3.85, "PBE0": 3.88, "ωB97M-V": 3.89, "Hartree–Fock": 3.92, "MP2": 3.9, "CCSD(T)": 3.91, "ZBL": 4.01, "Kr–C": 3.43, "Molière": 3.8}, "formulas'_errors_in_%_of_r²SCAN's_area": {"ZBL": 3.3, "Kr–C": -11.6, "Molière": -2.3}, "nuclear_stopping": {"I on Au": {"energy_in_the_laboratory_eV": 493, "eV_Å²": {"r²SCAN": 913.0, "ZBL": 943.0}}, "Au on I": {"energy_in_the_laboratory_eV": 766, "eV_Å²": {"r²SCAN": 1420.0, "ZBL": 1460.0}}}}, {"energy_eV": 1000, "area_Å²": {"r²SCAN": 2.28, "LDA": 2.26, "PBE0": 2.28, "ωB97M-V": 2.28, "Hartree–Fock": 2.29, "MP2": 2.29, "CCSD(T)": 2.29, "ZBL": 2.33, "Kr–C": 2.05, "Molière": 2.36}, "formulas'_errors_in_%_of_r²SCAN's_area": {"ZBL": 2.3, "Kr–C": -10.0, "Molière": 3.6}, "nuclear_stopping": {"I on Au": {"energy_in_the_laboratory_eV": 1644, "eV_Å²": {"r²SCAN": 1780.0, "ZBL": 1820.0}}, "Au on I": {"energy_in_the_laboratory_eV": 2552, "eV_Å²": {"r²SCAN": 2770.0, "ZBL": 2830.0}}}}, {"energy_eV": 3000, "area_Å²": {"r²SCAN": 1.28, "LDA": 1.27, "PBE0": 1.27, "ωB97M-V": 1.28, "Hartree–Fock": 1.28, "MP2": 1.28, "CCSD(T)": 1.28, "ZBL": 1.32, "Kr–C": 1.18, "Molière": 1.39}, "formulas'_errors_in_%_of_r²SCAN's_area": {"ZBL": 3.7, "Kr–C": -7.6, "Molière": 9.4}, "nuclear_stopping": {"I on Au": {"energy_in_the_laboratory_eV": 4933, "eV_Å²": {"r²SCAN": 3000.0, "ZBL": 3110.0}}, "Au on I": {"energy_in_the_laboratory_eV": 7656, "eV_Å²": {"r²SCAN": 4650.0, "ZBL": 4830.0}}}}]}, "electronic_states": {"about": "In r²SCAN. The screening is the energy as a share of the bare nuclei's repulsion. The spin is the excess of electrons with one spin over those with the other, or 2S. Where S² is well over S(S + 1), the determinant mixes several spin states, and its spin needn't be the true ground state's. Other methods' spins are given where their lowest configuration's differs. A dipole is positive if the second atom's end is. The next configuration's energy is over the lowest's, and is given only where one that was run lies within 1 eV. It has to differ in its numbers of σ, π, δ or φ electrons, or of doubly filled orbitals.", "values": [{"distance_Å": 0.4, "screening": 0.0591, "electrons": "46 σ, 54 π, 24 δ, 8 φ", "spin": 2, "S²": 2.01, "highest_filled_level_eV": -4.24, "dipole_D": -3.47, "starts_tried": 14}, {"distance_Å": 0.45, "screening": 0.0465, "electrons": "46 σ, 54 π, 24 δ, 8 φ", "spin": 2, "S²": 2.0, "highest_filled_level_eV": -3.4, "dipole_D": -4.13, "next_configuration_eV": 0.2, "starts_tried": 20}, {"distance_Å": 0.5, "screening": 0.0374, "electrons": "46 σ, 53 π, 25 δ, 8 φ", "spin": 2, "S²": 2.01, "highest_filled_level_eV": -3.19, "dipole_D": -1.11, "next_configuration_eV": 0.3, "starts_tried": 23}, {"distance_Å": 0.6, "screening": 0.0252, "electrons": "46 σ, 54 π, 25 δ, 7 φ", "spin": 4, "S²": 6.01, "highest_filled_level_eV": -4.04, "dipole_D": -2.43, "spin_in_other_methods": {"LDA": 2, "PBE0": 2, "ωB97M-V": 2, "MP2": 2, "CCSD(T)": 2}, "next_configuration_eV": 0.04, "starts_tried": 30}, {"distance_Å": 0.7, "screening": 0.017, "electrons": "46 σ, 56 π, 26 δ, 4 φ", "spin": 0, "S²": 1.01, "highest_filled_level_eV": -3.1, "dipole_D": -1.94, "spin_in_other_methods": {"LDA": 2, "PBE0": 2, "ωB97M-V": 2, "Hartree–Fock": 2, "MP2": 2, "CCSD(T)": 2}, "next_configuration_eV": 0.54, "starts_tried": 23}, {"distance_Å": 0.8, "screening": 0.0117, "electrons": "47 σ, 56 π, 25 δ, 4 φ", "spin": 2, "S²": 2.01, "highest_filled_level_eV": -1.73, "dipole_D": -0.87, "next_configuration_eV": 0.06, "starts_tried": 24}, {"distance_Å": 0.9, "screening": 0.00821, "electrons": "48 σ, 56 π, 24 δ, 4 φ", "spin": 0, "S²": 0.9, "highest_filled_level_eV": -1.9, "dipole_D": -1.98, "spin_in_other_methods": {"LDA": 2, "PBE0": 2, "ωB97M-V": 2, "Hartree–Fock": 2, "MP2": 2, "CCSD(T)": 2}, "next_configuration_eV": 0.71, "starts_tried": 16}, {"distance_Å": 1.0, "screening": 0.00577, "electrons": "48 σ, 56 π, 24 δ, 4 φ", "spin": 0, "S²": 0.0, "highest_filled_level_eV": -2.89, "dipole_D": -1.87, "starts_tried": 10}, {"distance_Å": 1.1, "screening": 0.00402, "electrons": "48 σ, 56 π, 24 δ, 4 φ", "spin": 0, "S²": 0.0, "highest_filled_level_eV": -4.87, "dipole_D": -1.37, "starts_tried": 6}, {"distance_Å": 1.2, "screening": 0.00279, "electrons": "48 σ, 56 π, 24 δ, 4 φ", "spin": 0, "S²": 0.0, "highest_filled_level_eV": -6.5, "dipole_D": -0.31, "starts_tried": 5}, {"distance_Å": 1.3, "screening": 0.00192, "electrons": "48 σ, 56 π, 24 δ, 4 φ", "spin": 0, "S²": 0.0, "highest_filled_level_eV": -6.5, "dipole_D": 0.54, "starts_tried": 5}, {"distance_Å": 1.4, "screening": 0.00132, "electrons": "48 σ, 56 π, 24 δ, 4 φ", "spin": 0, "S²": 0.0, "highest_filled_level_eV": -6.26, "dipole_D": 1.12, "starts_tried": 5}, {"distance_Å": 1.5, "screening": 0.000887, "electrons": "48 σ, 56 π, 24 δ, 4 φ", "spin": 0, "S²": 0.0, "highest_filled_level_eV": -6.11, "dipole_D": 1.49, "starts_tried": 6}, {"distance_Å": 1.6, "screening": 0.000581, "electrons": "48 σ, 56 π, 24 δ, 4 φ", "spin": 0, "S²": 0.0, "highest_filled_level_eV": -6.04, "dipole_D": 1.73, "starts_tried": 7}, {"distance_Å": 1.8, "screening": 0.000207, "electrons": "48 σ, 56 π, 24 δ, 4 φ", "spin": 0, "S²": 0.0, "highest_filled_level_eV": -6.04, "dipole_D": 1.97, "starts_tried": 7}, {"distance_Å": 2.0, "screening": 1.82e-05, "electrons": "48 σ, 56 π, 24 δ, 4 φ", "spin": 0, "S²": 0.0, "highest_filled_level_eV": -6.13, "dipole_D": 2.1, "starts_tried": 7}, {"distance_Å": 2.2, "screening": -7.09e-05, "electrons": "48 σ, 56 π, 24 δ, 4 φ", "spin": 0, "S²": 0.0, "highest_filled_level_eV": -6.25, "dipole_D": 2.22, "starts_tried": 8}, {"distance_Å": 2.4, "screening": -0.000106, "electrons": "48 σ, 56 π, 24 δ, 4 φ", "spin": 0, "S²": 0.0, "highest_filled_level_eV": -6.36, "dipole_D": 2.39, "starts_tried": 12}]}, "convergence_with_the_basis": [{"distance_Å": 0.6, "r²SCAN_eV": {"double_zeta": 2573.7, "triple_zeta": 2529.8, "quadruple_zeta": 2517.5}, "triple_over_quadruple_in_%": 0.5}, {"distance_Å": 1.0, "r²SCAN_eV": {"double_zeta": 353.9, "triple_zeta": 347.9, "quadruple_zeta": 346.0}, "triple_over_quadruple_in_%": 0.5}, {"distance_Å": 1.5, "r²SCAN_eV": {"double_zeta": 36.59, "triple_zeta": 35.65, "quadruple_zeta": 35.38}, "triple_over_quadruple_in_%": 0.7}, {"distance_Å": 1.8, "r²SCAN_eV": {"double_zeta": 7.298, "triple_zeta": 6.929, "quadruple_zeta": 6.823}, "triple_over_quadruple_in_%": 1.6}], "against_VASP": {"about": "How close VASP's PAW files can come. These are other runs than those above: r²SCAN without spin and with Fermi smearing of 0.3 eV, for the pair and its atoms, so that both codes treat spin and occupations alike. The values are free energies. VASP had its PBE-made files, a cubic box of 11 Å and the stated cutoff. Its error is against PySCF with all electrons, and includes those of its frozen cores, its overlapping spheres, its cutoff and its box, and that of PySCF's basis. The box's reached 3.5% in tests with Cs, at 3 eV. VASP's error is given as a percentage only where the all-electron repulsion is over 3 eV. A null is a run that didn't converge or finish, as VASP's may not where its spheres overlap far.", "values": [{"distance_Å": 1.1, "all_electrons_eV": 220.9, "VASP_eV": {"I and Au at 400 eV": 99.48, "I_sv_GW and Au_sv_GW at 900 eV": 217.9}, "error_in_%": {"I and Au at 400 eV": -55.0, "I_sv_GW and Au_sv_GW at 900 eV": -1.4}}, {"distance_Å": 1.2, "all_electrons_eV": 140.6, "VASP_eV": {"I and Au at 400 eV": 74.22, "I_sv_GW and Au_sv_GW at 900 eV": 142.4}, "error_in_%": {"I and Au at 400 eV": -47.2, "I_sv_GW and Au_sv_GW at 900 eV": 1.3}}, {"distance_Å": 1.3, "all_electrons_eV": 89.66, "VASP_eV": {"I and Au at 400 eV": 55.6, "I_sv_GW and Au_sv_GW at 900 eV": 92.88}, "error_in_%": {"I and Au at 400 eV": -38.0, "I_sv_GW and Au_sv_GW at 900 eV": 3.6}}, {"distance_Å": 1.4, "all_electrons_eV": 57.15, "VASP_eV": {"I and Au at 400 eV": 40.89, "I_sv_GW and Au_sv_GW at 900 eV": 59.67}, "error_in_%": {"I and Au at 400 eV": -28.5, "I_sv_GW and Au_sv_GW at 900 eV": 4.4}}, {"distance_Å": 1.5, "all_electrons_eV": 36.12, "VASP_eV": {"I and Au at 400 eV": 28.84, "I_sv_GW and Au_sv_GW at 900 eV": 37.37}, "error_in_%": {"I and Au at 400 eV": -20.2, "I_sv_GW and Au_sv_GW at 900 eV": 3.5}}, {"distance_Å": 1.6, "all_electrons_eV": 22.38, "VASP_eV": {"I and Au at 400 eV": 19.22, "I_sv_GW and Au_sv_GW at 900 eV": 22.83}, "error_in_%": {"I and Au at 400 eV": -14.1, "I_sv_GW and Au_sv_GW at 900 eV": 2.0}}, {"distance_Å": 1.8, "all_electrons_eV": 7.394, "VASP_eV": {"I and Au at 400 eV": 6.762, "I_sv_GW and Au_sv_GW at 900 eV": 7.387}, "error_in_%": {"I and Au at 400 eV": -8.5, "I_sv_GW and Au_sv_GW at 900 eV": -0.1}}, {"distance_Å": 2.0, "all_electrons_eV": 1.008, "VASP_eV": {"I and Au at 400 eV": 0.857, "I_sv_GW and Au_sv_GW at 900 eV": 0.983}}, {"distance_Å": 2.2, "all_electrons_eV": -1.492, "VASP_eV": {"I and Au at 400 eV": -1.529, "I_sv_GW and Au_sv_GW at 900 eV": -1.492}}, {"distance_Å": 2.4, "all_electrons_eV": -2.238, "VASP_eV": {"I and Au at 400 eV": -2.237, "I_sv_GW and Au_sv_GW at 900 eV": -2.223}}]}, "run_times": ["a free atom's levels in PySCF, in r²SCAN and then Hartree–Fock, to choose its frozen core, 2 runs (1 atoms): 10 to 28 s each on 16 vCPUs (AMD EPYC).", "all-electron runs of a free atom in PySCF: a search of its configurations in r²SCAN, and then LDA, PBE0, ωB97M-V, Hartree–Fock, MP2 and CCSD(T), 2 runs (1 atoms): 36 to 216 s each on 16 vCPUs (AMD EPYC).", "all-electron runs of the pair at each distance in PySCF: a search of its configurations in r²SCAN, and then LDA, PBE0, ωB97M-V, Hartree–Fock, MP2 and CCSD(T) (2 atoms): 6,367 s on 32 vCPUs (Intel Xeon).", "a search of the pair's configurations, in all-electron Hartree–Fock in PySCF (2 atoms): 900 s on 32 vCPUs (AMD EPYC).", "all-electron runs of a free atom in PySCF, from each high-spin filling of its s and d orbitals: r²SCAN, LDA, PBE0, ωB97M-V, Hartree–Fock, MP2 and CCSD(T) (1 atoms): 109 s on 16 vCPUs (AMD EPYC).", "all-electron r²SCAN single points without spin in PySCF, of the pair and its atoms (2 atoms): 436 s on 16 vCPUs (Intel Xeon)."]}